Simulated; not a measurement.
{"formula": "Nb2RuPtSn2", "space_group": "I-42d", "property": "Bader charges", "method": {"name": "r²SCAN, with Bader's analysis of the density", "program": "our DFT code", "known_error": "In our tests on over 100 crystals, our DFT code's and VASP's mean charges of an element differed by 0.01 e in the median, and by about 0.3 e at most, in perchlorates, where our DFT code's match a calculation with all the electrons."}, "notes": ["A Bader charge is not an oxidation state: in a salt it's usually smaller, and in an alloy it also counts how the atoms share the space.", "Our own script averages the atoms' charges, and gives any maximum of the density on a bond between two like atoms of a non-metal or metalloid to those atoms.", "The values leave out spin–orbit coupling.", "The remaining notes are on the crystal's structure and ground state.", "In an intermetallic compound, boride, carbide or silicide of a transition metal, the gap in r²SCAN can be too wide as well as too narrow."], "structure": {"cell": {"a": 6.215, "c": 12.394}, "sites": [["Nb", "8d", 0.241, 0.25, 0.125], ["Ru", "4a", 0, 0, 0], ["Pt", "4b", 0, 0, 0.5], ["Sn", "8d", 0.7531, 0.25, 0.125]], "relaxed_in": "r²SCAN", "starting_structure": "a calculated one from the Open Quantum Materials Database"}, "values": {"mean_charges_e": {"Nb": 1.31, "Ru": -1.31, "Pt": -1.75, "Sn": 0.23}, "mean_basin_volumes_Å3": {"Nb": 15.7, "Ru": 21.6, "Pt": 24.7, "Sn": 21.0}}, "ground_state": {"method": "r²SCAN", "program": "our DFT code", "energy_above_hull_meV_per_atom": 0, "magnetic_order": "none"}, "run_times": {"this_property": ["Our DFT code, r²SCAN single point with Bader charges (12 atoms, 144 k-points): 39 s on 4 vCPUs (AMD EPYC)."]}}